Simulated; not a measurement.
{"formula": "Ba3P2Se8", "space_group": "P-3m1", "property": "spin–orbit splittings at the band edges", "method": {"name": "r²SCAN with spin–orbit coupling", "program": "dft", "known_error": "In our tests on 11 semiconductors with no atom heavier than tellurium, r²SCAN's split-off energies were typically 5% under the measured ones (in Carrier and Wei, arXiv:cond-mat/0403409), while its gaps are usually too narrow, and its spin splittings have had only one test against measurement (Sakano et al., arXiv:1205.3005)."}, "notes": ["The bands, and so the gap, were made self-consistent with spin–orbit coupling, with no atom moved.", "The crystal has an inversion, which with time reversal keeps every level twofold, so no band's spins are split."], "caution": "The crystal's structure or ground state is in some doubt; see the notes after the results.", "values": {"r²SCAN_gap_without_the_coupling_eV": 0.98, "r²SCAN_gap_with_the_coupling_eV": 0.98, "valence_top_at": "Γ", "conduction_bottom_at": "A", "valence_spin_splitting_meV": 0, "valence_spin_splitting_coefficient_α_eV_Å": 0, "conduction_spin_splitting_meV": 0, "conduction_spin_splitting_coefficient_α_eV_Å": 0}, "structure": {"cell": {"a": 6.94, "c": 9.024}, "sites": [["Ba", "1a", 0, 0, 0], ["Ba", "2d", "1/3", "2/3", 0.3751], ["P", "2d", "1/3", "2/3", 0.7847], ["Se", "2d", "1/3", "2/3", 0.0243], ["Se", "6i", 0.1648, 0.8352, 0.6893]], "relaxed_in": "r²SCAN+rVV10", "starting_structure": "a guess, made by putting other elements into another crystal's structure, and relaxing or resizing it with learned potentials"}, "ground_state": {"method": "r²SCAN+rVV10", "program": "dft", "energy_above_hull_meV_per_atom": 29, "magnetic_order": "none"}, "notes_on_the_results": {"notes": ["Without the coupling, neither edge is a threefold level that lies clear of the other bands, so no split-off energy is given.", "The remaining notes are on the crystal's structure and ground state.", "Another structure of this formula, one from the Materials Project in space group P2_1/c, lies 22 meV per atom below the crystal.", "At its size, the gap in r²SCAN+rVV10 is typically 20 to 40% too narrow, by our tests, and can be under half the real one."]}, "run_times": {"this_property": ["r²SCAN single point, 2 runs (13 atoms): 11 s (36 k-points) and 20 s (108 k-points) on 4 vCPUs (AMD EPYC).", "r²SCAN single point with band energies (13 atoms, 72 k-points, bands at 60 k-points): 14 s on 16 vCPUs (AMD EPYC).", "r²SCAN single point with band energies (13 atoms, 72 k-points, bands at 8 k-points): 17 s on 4 vCPUs (AMD EPYC).", "r²SCAN+SOC single point with band energies (13 atoms, 48 k-points, with a search for the band edges over many further k-points): 23 s on 16 vCPUs (AMD EPYC).", "Together these used 13 vCPU-minutes."]}}